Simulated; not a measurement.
{"formula": "In3Ga12Sn", "space_group": "P4/mmm", "property": "orbital make-up of the electronic states", "method": {"name": "r²SCAN, with Löwdin's projections of the states", "program": "our DFT code", "known_error": "In our tests on 61 crystals, our DFT code and VASP agreed within 0.05 eV on a centre and 1 point on a share nine times in ten, but another choice of orbitals often changes a share by 10 to 60% of itself, and typically moves a centre by 0.1 eV, or by 0.3 for an early metal's d and 0.7 for a metal's p."}, "notes": ["Our DFT code projects the states on free atoms' orbitals, made orthogonal by Löwdin's method, and our own script averages over energy, so counts and shares are approximate.", "A shell's centre is the mean energy of the middle 80% of its filled states, over all its element's atoms, and its marks are the means around their 10% and 90% points. Its count includes its share of the bonds, so a formally empty shell has one too.", "Energies are from the Fermi level, and states are counted down to −17 eV. A shell may have gaps between its marks, so its centre is a mean and needn't be a level. Weight in a distant band can pull a mark far out, and the centre too.", "Densities of states are of both spins, and are converged to about 5%, except beside narrow peaks and in dips. Those at the Fermi level are averaged over about 0.1 eV, so beside a steep edge they take in its tail.", "The rest of the states lies in shells that aren't named, such as most elements' outer s, or in no orbital, as between the atoms.", "These states are calculated without spin–orbit coupling, which would split In 5p and Sn 5p.", "The remaining notes are on the crystal's structure and ground state.", "r²SCAN puts grey tin, the reference for Sn, about 0.1 eV per atom too far below white tin, the metal (against the real difference in Mehl et al., arXiv:2010.07168). So a metal's formation energy can be about 0.1 eV too high for each Sn atom, as our fit to measured intermetallics also finds, with a wide scatter. That changes its energy above the hull only where elemental Sn is a competing phase."], "caution": "The crystal's structure or ground state is in some doubt; see the notes after the results.", "structure": {"cell": {"a": 4.034, "c": 20.125}, "sites": [["In", "1a", 0, 0, 0], ["In", "2g", 0, 0, 0.235], ["Ga", "1c", 0.5, 0.5, 0], ["Ga", "1d", 0.5, 0.5, 0.5], ["Ga", "2h", 0.5, 0.5, 0.2786], ["Ga", "4i", 0, 0.5, 0.1194], ["Ga", "4i", 0, 0.5, 0.3766], ["Sn", "1b", 0, 0, 0.5]], "relaxed_in": "r²SCAN", "starting_structure": "a calculated one from the Alexandria database"}, "values": {"filled_shells": {"In 5s": {"electrons_per_atom": 1.1, "centre_eV": -4.71, "lower_mark_eV": -9.2, "upper_mark_eV": -1.1}, "In 5p": {"electrons_per_atom": 1.7, "centre_eV": -4.2, "lower_mark_eV": -9.1, "upper_mark_eV": -0.6}, "Ga 4s": {"electrons_per_atom": 1.3, "centre_eV": -5.24, "lower_mark_eV": -9.6, "upper_mark_eV": -1.2}, "Ga 4p": {"electrons_per_atom": 1.8, "centre_eV": -3.98, "lower_mark_eV": -9.0, "upper_mark_eV": -0.6}, "Sn 5s": {"electrons_per_atom": 1.4, "centre_eV": -6.61, "lower_mark_eV": -10.6, "upper_mark_eV": -1.6}, "Sn 5p": {"electrons_per_atom": 2.2, "centre_eV": -3.95, "lower_mark_eV": -8.6, "upper_mark_eV": -0.8}}, "states_at_the_fermi_level_per_eV_per_atom": 0.4, "mean_states_per_eV_per_atom_in_ranges_from_the_fermi_level": {"−1.5 to 0 eV": 0.4, "−0.3 to 0 eV": 0.4, "0 to 0.3 eV": 0.39, "0 to 1.5 eV": 0.4}, "shares_at_the_fermi_level_percent": {"Ga 4p": 55, "Ga 4s": 20, "In 5p": 12, "In 5s": 5, "Sn 5p": 5, "Sn 5s": 2, "the rest": 2}, "states_at_the_fermi_level_per_eV_per_atom_of_its_element": {"In 5s": 0.1, "In 5p": 0.26, "Ga 4s": 0.1, "Ga 4p": 0.29, "Sn 5s": 0.099, "Sn 5p": 0.29}}, "ground_state": {"method": "r²SCAN", "program": "our DFT code", "energy_above_hull_meV_per_atom": 149, "magnetic_order": "none"}, "notes_on_the_results": {"notes": ["Within 1.5 eV of the Fermi level the density of states, per eV and atom and averaged over about 0.1 eV, is highest (0.44) at the upper end of that range. Within 1.5 eV of the Fermi level it is lowest (0.37) at +0.70 eV.", "The remaining notes are on the crystal's structure and ground state.", "The crystal's relaxation moved far from the starting structure.", "Started from a learned potential's guess instead, DFT relaxes the crystal into another form, with space group P4/mmm and 20.50 Å³ per atom, which is 3 meV per atom lower."]}, "run_times": {"this_property": ["Our DFT code, r²SCAN single point with density of states (16 atoms, 243 k-points, 1,024-point k-mesh for the density of states): 47 s on 16 vCPUs (Intel Xeon)."]}}